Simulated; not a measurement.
{"title": "CF₂ leaving (*Si)₂(*SiF)CF, with its neighbour's F, on Si(100)-(2×1), with one F on each dimer atom", "sort": "elimination of a divalent product", "process": "chemical etching, by neutral molecules or atoms in a vacuum, with no ions, light or solvent", "equation": "(*Si)₂(*SiF)CF → the surface without it + CF₂(g)", "notation": "A star marks an atom that is bound to the rest of the solid, a dot a dangling bond, and (g) one molecule or atom in the gas.", "surface": "Si(100)-(2×1), with one F on each dimer atom. C took the place of the reacting Si atom.", "series": [{"series": "A surface atom takes its neighbour's end group and leaves with two (the surface: Si(100)-(2×1), with one F on each dimer atom; the site: 1; the atom's end groups: F; the atom's bonds to the solid: 3; the group that moves: F)", "what_changes": "the reacting element", "here": "C"}, {"series": "A surface atom takes its neighbour's end group and leaves with two (the surface: Si(100)-(2×1), with one X on each dimer atom; the site: 1; the atom's end groups: X; the atom's bonds to the solid: 3; the reacting element: C; the group that moves: X)", "what_changes": "the halogen X", "here": "F"}], "method": {"slab": "The slab was cut from the bulk crystal, with 7 atomic layers and an H-capped back. The lowest 2 layers and their H are held. For this record DFT relaxed all but the 32 held atoms of the slab's 80 (Si₅₅CH₁₆F₈), in a periodic cell of 10.87 by 10.87 Å at 90° (1.18 nm²) that is 25 Å high. The cell's sides and the held atoms' places were set beforehand, with our DFT code, another plane-wave PAW code.", "dft": "Plane-wave PAW DFT in VASP 6.6.1, with a cutoff of 500 eV, a 2×2 mesh of k-points shifted from Γ by 0.5 and 0.5 of a step, Gaussian smearing of 0.01 eV and a dipole correction. Each gas is one molecule in a box, at the same cutoff. The PAW datasets are VASP's C_GW_new, F_GW_new, H_GW and Si, whose projectors are applied in real space on slabs. Structures were converged on r²SCAN+rVV10's own forces, to 0.03 eV/Å unless a doubt says otherwise, by our optimiser, in which a learned potential only chooses the next point. Each energy is then a single point from a fresh start, with its total moment held at a whole number. Where a closed shell on a slab had orbitals that polarise easily, or a narrow gap, a start with opposed moments was tried too, and a triplet if that won, if the gap was narrow or, in r²SCAN+rVV10, if one atom had filled and empty levels close together. A molecule with a small gap was tried at other total moments. Other methods began from r²SCAN+rVV10's moments, and on a slab kept an open shell's total. The lowest state is given, and that search can miss a lower one. The values in HSE06-D3(BJ), rev-vdW-DF2 and RPBE are such single points on r²SCAN+rVV10's structures, and not those methods' own minima or saddles. RPBE has no dispersion term, so can put a state that dispersion binds, as it does a large adsorbed molecule, far too high. Short launches in RPBE start each run, seed its spins, and print the charges of r²SCAN+rVV10's orbitals, which they then hold still. Their energies and forces, of which VASP can warn, aren't used. HSE06's exact exchange is on VASP's coarser grid (PRECFOCK = Fast), which by an estimate puts about 1% of such cases off by 0.02 to 0.05 eV, or over 10% of a small value.", "search": "Paths were searched with the potential PET-MAD (PET-MAD-S 1.6, learned from r²SCAN without spin), with D3(BJ) added. From 3 choices of reacting atoms it relaxed 109 poses with the bonds half made, tried to climb from 6 of them to saddles, and drove the bonds from 10 other starts, and found 10 paths, repeats included. The choices were of these sorts: directly; with the two other neighbours drawn together; with the giver drawn towards the vacancy. 8 of the lowest paths were then tried in DFT. The record gives the lowest, preferring those without side reactions. Each saddle has a negative curvature in DFT, and was followed down on both sides. A lower path, or another reaction altogether, may exist. Beside those counts, a second search from 24 new starts, with another learned potential, offered DFT two further paths. The lowest product was also sought by a second search, from new starts.", "zero_point_terms": "They are harmonic, from the vibrations of 14 atoms at and around the reacting bonds, with all the others held. DFT's are from central differences of 0.03 Å, which soften the turning of an X–H, so that a free H₂'s or HF's reads up to about 200i cm⁻¹. "}, "known_errors": ["Against seven measured activation energies of eliminations from silanes, halodisilanes and germanes in the gas, r²SCAN+rVV10 with zero-point terms was off by 0.18 eV on average (8%), and missed our mark on the changes between like reactions (0.28 eV off, or about 100% of their mean size). On those molecules ωB97M-V (7%) and CCSD(T) (5%) met our marks. Taking SiF₂, SiCl₂, GeCl₂ or GeBr₂ out of a whole dimer on a perfect (100) terrace needed about twice the energy that their measured desorption temperatures imply (2.1 eV or 93% more, for an assumed prefactor of 10¹⁴ per second), which missed our mark, so a real face probably loses them by another route. These checks, and any counts of repeated searches, are from calculations in our DFT code, another code. The quickest 26 of 28 steps that were searched afresh in both codes had the same sort of outcome, though in one a search found only a part of the path. Their r²SCAN+rVV10 barriers and other energies differed by a mean 0.018 eV (under 2%), and by at most 0.05 eV but for two reaction energies (0.13 and 0.28 eV), whose searches probably found different products. The other 2 weren't compared.", "In a random 44 steps with a whole barrier, a harder search from another seed moved that by a mean 0.04 eV (3%), and lowered no highest saddle by over 0.05 eV, but in two it found only a barrier 0.3 or 0.5 eV (5 or 48%) higher. Of eight with a partial or stray path, it lowered one by 1.05 eV (75% of those barriers' mean). Of 11 with no barrier, it gave a saddle in one. ", "Energies are electronic ones, extrapolated to no smearing, with no zero-point, thermal or entropy terms and no spin–orbit coupling. They hold for this slab and coverage, and the slab's size wasn't varied for this case."], "doubts": ["This takes an atom from a perfect terrace, and leaves its neighbour stranded beside the vacancy. On a real face that neighbour can move away, and atoms at steps and defects can leave first, which weren't calculated."], "reacting_bonds": {"mechanism_searched": "The reacting C atom takes F from a neighbour to which it's bonded, and parts from all three of its neighbours.", "site_and_mechanism": "with the giver drawn towards the vacancy", "bonds_to_form": ["C49–F76"], "bonds_to_break": ["Si52–F76", "C49–Si41", "C49–Si48", "C49–Si52"], "pairs_that_the_search_drew_together": ["Si52–Si41", "Si52–Si48"]}, "outcome": "One saddle was found on the path. After that the new bonds are made, but what leaves had to be dragged off, and fell back when it was let go, so the path's end is no minimum. The path's end lies 2.07 eV above the saddle, so the whole step needs more than its barrier. The step's largest rise is from the surface before the step to the products apart.", "values": [{"quantity": "barrier, for a part of the step", "definition": "The energy of the saddle less that of the surface before the step.", "eV": {"r²SCAN+rVV10": 4.52, "HSE06-D3(BJ)": 4.59, "rev-vdW-DF2": 4.19, "RPBE": 4.38}, "agreement": "The slab's 3 methods with dispersion span 0.40 eV, or 9% of r²SCAN+rVV10's value.", "zero_point_term_to_add_eV": {"r²SCAN+rVV10": -0.06}}, {"quantity": "largest rise", "definition": "Each method's own largest rise from one state to a later one, between the reactants and the products, among the states that it calculated. In r²SCAN+rVV10 it's from the surface before the step to the products apart.", "eV": {"r²SCAN+rVV10": 6.53, "HSE06-D3(BJ)": 6.28, "rev-vdW-DF2": 5.97, "RPBE": 5.43}, "agreement": "The slab's 3 methods with dispersion span 0.56 eV, or 9% of r²SCAN+rVV10's value.", "zero_point_term_to_add_eV": {"r²SCAN+rVV10": -0.14}}, {"quantity": "reaction energy", "definition": "The energy of the products apart less that of the surface before the step. It's negative where the step releases energy. The surface after is the lowest of 3 relaxed forms.", "eV": {"r²SCAN+rVV10": 6.53, "HSE06-D3(BJ)": 6.28, "rev-vdW-DF2": 5.97, "RPBE": 5.43}, "agreement": "The slab's 3 methods with dispersion agree on the sign, and span 0.56 eV, or 9% of r²SCAN+rVV10's value. RPBE, without dispersion, has the same sign as r²SCAN+rVV10.", "zero_point_term_to_add_eV": {"r²SCAN+rVV10": -0.14}}], "notes": ["Where two minima follow each other on the path, the saddle between them wasn't located. They can differ in conformation or in bonding.", "A separate search over sites and conformers found no product of this equation alone that lies more than 0.05 eV below this path's.", "No rate is given, since the barrier or the vibrations that were calculated don't support one."], "states": {"about": "All of these are r²SCAN+rVV10's, unless a key names another method. An atom's number is its place in the cell, and a bonded neighbour is any atom within about 1.3 times the sum of the covalent radii, which at a saddle can be a mere contact. Energies count from the surface before the step, with any arriving gas far away. An imaginary wavenumber is from DFT's curvature along a direction that the optimiser's model gave, so its size is roughly a lower limit. A slab's gap and edges are those of the whole thin slab at its k-points, surface states and underside included, so they aren't the material's own. Those points omit Γ, so they can overstate even the slab's gap, and serve only to compare states. Where a molecule has no bound empty level, its LUMO is a state of its box. The dipole is the whole cell's, and is positive where its positive end is on top. Bader's charges are left out where their basins were doubtful, and on a slab with covalent bonds between like atoms, where their signs can mislead. Hirshfeld's are on another scale, and are usually several times smaller. ", "in_order": [{"state": "the surface before the step", "is": "a minimum", "energy_eV": 0.0, "lengths_Å": {"C49–F76": 2.84, "Si52–F76": 1.6, "C49–Si41": 1.98, "C49–Si48": 1.98, "C49–Si52": 2.02, "Si52–Si41": 3.25, "Si52–Si48": 3.25}, "bonded_neighbours_Å": {"Si41": "C49 1.98, Si37 2.34, Si34 2.40, Si50 2.41", "Si48": "C49 1.98, Si36 2.34, Si33 2.40, Si56 2.41", "C49": "F73 1.41, Si48 1.98, Si41 1.98, Si52 2.02", "Si52": "F76 1.60, C49 2.02, Si44 2.37, Si43 2.37", "F76": "Si52 1.60"}, "hirshfeld_charges_e": {"Si41": 0.08, "Si48": 0.08, "C49": -0.12, "Si52": 0.26, "F76": -0.18}, "gap_eV": {"r²SCAN+rVV10": 1.37, "HSE06-D3(BJ)": 1.84}, "band_edges_from_the_vacuum_eV": {"r²SCAN+rVV10": {"highest_filled": -6.78, "lowest_empty": -5.4}, "HSE06-D3(BJ)": {"highest_filled": -7.14, "lowest_empty": -5.3}}, "dipole_e_Å": -1.0}, {"state": "the path's start", "is": "a minimum", "energy_eV": 0.0, "lengths_Å": {"C49–F76": 2.84, "Si52–F76": 1.6, "C49–Si41": 1.98, "C49–Si48": 1.98, "C49–Si52": 2.02, "Si52–Si41": 3.25, "Si52–Si48": 3.25}}, {"state": "the saddle", "is": "a saddle", "energy_eV": 4.52, "lengths_Å": {"C49–F76": 1.67, "Si52–F76": 2.24, "C49–Si41": 2.9, "C49–Si48": 1.98, "C49–Si52": 1.92, "Si52–Si41": 3.48, "Si52–Si48": 3.26}, "angles_deg": {"Si52–F76–C49": 57, "Si41–C49–F76": 160, "Si48–C49–F76": 106, "Si52–C49–F76": 77}, "imaginary_wavenumber_per_cm": 462, "bonded_neighbours_Å": {"Si41": "Si37 2.32, Si34 2.33, Si50 2.35", "Si48": "C49 1.98, Si36 2.36, Si56 2.37, Si33 2.43", "C49": "F73 1.33, F76 1.67, Si52 1.92, Si48 1.98", "Si52": "C49 1.92, F76 2.24, Si43 2.30, Si44 2.34", "F76": "C49 1.67, Si52 2.24"}, "hirshfeld_charges_e": {"Si41": -0.08, "Si48": 0.07, "C49": 0.02, "Si52": 0.25, "F76": -0.14}, "gap_eV": {"r²SCAN+rVV10": 0.53, "HSE06-D3(BJ)": 0.9}, "dipole_e_Å": -0.9}, {"state": "intermediate 1", "is": "a minimum", "energy_eV": 3.81, "lengths_Å": {"C49–F76": 1.37, "Si52–F76": 2.85, "C49–Si41": 3.2, "C49–Si48": 2.06, "C49–Si52": 1.96, "Si52–Si41": 2.58, "Si52–Si48": 3.04}}, {"state": "the path's end", "is": "no minimum, but the point to which the atoms were dragged", "energy_eV": 6.58, "lengths_Å": {"C49–F76": 1.3, "Si52–F76": 4.6, "C49–Si41": 4.81, "C49–Si48": 4.28, "C49–Si52": 3.62, "Si52–Si41": 2.52, "Si52–Si48": 2.58}}, {"state": "the surface after the step", "is": "a minimum", "lengths_Å": {"Si52–Si41": 3.46, "Si52–Si48": 3.45}, "bonded_neighbours_Å": {"Si41": "Si37 2.36, Si34 2.38, Si50 2.46", "Si48": "Si36 2.36, Si33 2.38, Si56 2.46", "Si52": "Si44 2.36, Si43 2.36"}, "hirshfeld_charges_e": {"Si41": 0.02, "Si48": 0.02, "Si52": 0.09}, "gap_eV": {"r²SCAN+rVV10": 0.75, "HSE06-D3(BJ)": 1.12}, "band_edges_from_the_vacuum_eV": {"r²SCAN+rVV10": {"highest_filled": -6.37, "lowest_empty": -5.62}, "HSE06-D3(BJ)": {"highest_filled": -6.64, "lowest_empty": -5.52}}, "dipole_e_Å": -0.81}, {"state": "the leaving gas", "is": "a molecule of CF₂", "lengths_Å": {"C49–F76": 1.31}, "bonded_neighbours_Å": {"C49": "F73 1.31, F76 1.31", "F76": "C49 1.31"}, "hirshfeld_charges_e": {"C49": 0.11, "F76": -0.05}, "homo_lumo_gap_eV": {"r²SCAN+rVV10": 4.25, "HSE06-D3(BJ)": 5.7}}]}, "structures": {"about": "Positions in Å of the reacting groups and the atoms that hold them, with the vacuum along +z. The minima and saddles are r²SCAN+rVV10's. The slab is periodic in its plane, so two bonded atoms may be printed a cell apart.", "the path's start": "Si33 0.05 5.45 12.50; Si34 2.71 8.10 12.50; Si36 2.72 2.70 12.17; Si37 5.46 5.44 12.17; Si41 4.04 6.51 13.70; Si43 3.99 1.47 13.70; Si44 6.69 4.16 13.71; Si48 1.64 4.11 13.70; C49 3.24 4.92 14.56; Si50 5.84 7.56 14.92; Si52 4.66 3.49 14.74; Si56 0.60 2.32 14.92; F73 2.88 5.27 15.88; F76 4.80 3.35 16.33", "the saddle": "Si33 0.07 5.44 12.56; Si34 2.75 8.15 12.42; Si36 2.70 2.72 12.22; Si37 5.36 5.49 12.26; Si41 3.97 6.64 13.71; Si43 3.98 1.30 13.63; Si44 6.72 4.18 13.74; Si48 1.54 3.99 13.84; C49 3.08 4.23 15.06; Si50 5.77 7.64 14.85; Si52 4.67 3.32 14.49; Si56 0.50 2.17 14.95; F73 3.03 5.11 16.06; F76 3.11 2.87 16.04", "the surface after the step": "Si33 0.02 5.48 12.46; Si34 2.68 8.14 12.46; Si36 2.77 2.79 12.28; Si37 5.37 5.38 12.27; Si41 3.83 6.46 13.71; Si43 4.13 1.45 13.72; Si44 6.70 4.03 13.72; Si48 1.69 4.33 13.71; Si50 5.73 7.47 14.90; Si52 4.78 3.37 14.92; Si56 0.68 2.42 14.90"}, "run_times": ["r²SCAN+rVV10 relaxation in VASP, with the learned potential PET-MAD choosing the steps (80 atoms): 811 s on 16 vCPUs (AMD EPYC).", "r²SCAN+rVV10 single point in VASP, after a rough start in RPBE, 12 runs (77 to 80 atoms): 222 to 1,701 s each on 32 vCPUs (AMD EPYC, Intel Xeon).", "search for the step's paths with the learned potential PET-MAD and D3(BJ) (80 atoms): 2,871 s on 16 vCPUs (AMD EPYC).", "starts for a second search with the learned potential PET-MAD and D3(BJ) (80 atoms): 177 s on 8 vCPUs (Intel Xeon).", "searches for saddles and their ends with a learned potential, and not DFT (80 atoms): 64 s on one shared H100.", "single points on a second search's paths with the learned potential PET-MAD and D3(BJ) (80 atoms): 83 s on 4 vCPUs (AMD EPYC).", "r²SCAN+rVV10 relaxation in VASP, with the learned potential PET-MAD choosing the steps, 6 runs (77 to 80 atoms): 296 to 742 s each on 32 vCPUs (AMD EPYC, Intel Xeon).", "r²SCAN+rVV10 search for saddles and their ends in VASP, with the learned potential PET-MAD choosing the steps (80 atoms): 34,471 s on 32 vCPUs (AMD EPYC).", "search for the lowest product with the learned potential PET-MAD and D3(BJ) (80 atoms): 94 s on 16 vCPUs (Intel Xeon).", "first guesses at the step's saddles with the learned potential PET-MAD and D3(BJ) (80 atoms): 156 s on 16 vCPUs (Intel Xeon).", "relaxations with a learned potential, and not DFT (77 atoms): 7 s on one shared H100.", "checks of the proposed structures with the learned potential PET-MAD and D3(BJ) (80 atoms): 27 s on 8 vCPUs (AMD EPYC).", "r²SCAN+rVV10 relaxation of a molecule in VASP, with the learned potential PET-MAD choosing the steps (3 atoms): 110 s on 8 vCPUs (AMD EPYC).", "r²SCAN+rVV10 single point of a molecule in VASP, after a rough start in RPBE (3 atoms): 115 s on 8 vCPUs (AMD EPYC).", "rev-vdW-DF2 single point of a molecule in VASP, after a rough start in RPBE (3 atoms): 101 s on 8 vCPUs (AMD EPYC).", "RPBE single point of a molecule in VASP, after a rough start in RPBE (3 atoms): 62 s on 8 vCPUs (AMD EPYC).", "HSE06-D3(BJ) single point of a molecule in VASP, after a rough start in RPBE (3 atoms): 32 s on 8 vCPUs (AMD EPYC).", "rev-vdW-DF2 single point in VASP, after a rough start in RPBE, 3 runs (77 to 80 atoms): 158 to 674 s each on 16 vCPUs (Intel Xeon).", "RPBE single point in VASP, after a rough start in RPBE, 3 runs (77 to 80 atoms): 153 to 405 s each on 16 vCPUs (AMD EPYC, Intel Xeon).", "HSE06-D3(BJ) single point in VASP, after a rough start in RPBE, 3 runs (77 to 80 atoms): 482 to 974 s each on 32 vCPUs (AMD EPYC).", "r²SCAN+rVV10 force constants by finite differences in VASP, 3 runs (77 to 80 atoms): 5,189 to 8,198 s each on 32 vCPUs (AMD EPYC).", "r²SCAN+rVV10 force constants by finite differences in VASP (3 atoms): 553 s on 8 vCPUs (AMD EPYC)."]}